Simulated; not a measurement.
{"formula": "LiAg4F7", "space_group": "P1", "property": "refractive index and optical absorption", "method": {"name": "r²SCAN by independent particles, moved to HSE06's gap, without excitons, local fields, phonons or spin–orbit coupling", "program": "dft", "known_error": "We have no test on magnets, and in our tests on 54 other crystals with direct gaps over 1.2 eV, it missed the refractive index measured below the gap by 3% on average."}, "notes": ["The onsets share the error of HSE06's gap. We have no test on such magnets, and in our tests on 44 magnetic insulators of 3d metals HSE06 missed the measured gap by 0.7 eV on average.", "The remaining notes are on the crystal's structure and ground state.", "A non-collinear magnetic order, of which none was calculated, may be lower.", "r²SCAN can choose the wrong magnetic order, or give one to a crystal that really has none."], "caution": "Some of these results are doubtful; see the notes after them.", "values": {"refractive_index_at_long_wavelengths": 2.27, "electronic_permittivity": 5.14, "refractive_index_at_589_nm": 3.51, "refractive_index_at_589_nm_by_polarisation": {"at 49° from b": 1.49, "at 37° from c": 3.19, "at 41° from b": 5.01}, "birefringence_at_long_wavelengths": 0.739, "birefringence_at_589_nm": 3.523, "abbe_number": null, "onset_of_direct_absorption_at_1_per_μm_eV": 1.76, "onset_above_band_gap_eV": 0.01, "onset_of_direct_absorption_at_10_per_μm_eV": 1.82, "direct_absorption_at_589_nm_per_μm": 34, "efficiency_of_an_ideal_solar_cell_0.5_μm_thick_by_direct_absorption_percent": 27.8}, "structure": {"cell": {"a": 3.233, "b": 5.592, "c": 9.355, "alpha": 107.89, "beta": 93.15, "gamma": 99.45}, "sites": [["Li", "1a", 0, 0, 0], ["Ag", "1a", 0.0183, 0.1988, 0.4102], ["Ag", "1a", 0.1855, 0.4624, 0.8521], ["Ag", "1a", 0.3979, 0.8274, 0.6254], ["Ag", "1a", 0.6854, 0.5787, 0.2076], ["F", "1a", 0.0686, 0.2457, 0.1953], ["F", "1a", 0.4157, 0.7814, 0.0454], ["F", "1a", -0.0071, 0.1836, 0.6367], ["F", "1a", 0.3171, 0.8827, 0.3694], ["F", "1a", 0.4865, 0.2047, 0.9248], ["F", "1a", 0.7349, 0.5214, 0.4695], ["F", "1a", 0.8744, 0.7314, 0.794]], "relaxed_in": "r²SCAN", "starting_structure": "a calculated one from the Alexandria database"}, "ground_state": {"method": "r²SCAN", "program": "dft", "energy_above_hull_meV_per_atom": 19, "magnetic_order": "antiferromagnetic"}, "notes_on_the_results": {"notes": ["Every transition is moved up by 1.19 eV, which makes the least direct gap 1.76 eV, as in HSE06. That is also its band gap, to within 0.02 eV.", "The transition across r²SCAN's least direct gap is forbidden or nearly so: its Kane energy 2|p|²/m is under 0.01 eV. No transition at that point up to 3.0 eV higher has a mean Kane energy of 1 eV. But absorption is strong just above that gap, so the transition across the least direct gap doesn't describe the edge.", "The polarisations' onsets lie close together: their spread, from where one reaches 1 per μm to where all do, is 0.01 eV.", "Up to 9 eV, the mean ε₂, smoothed by 0.1 eV, has peaks of 10 at 2.1 eV, 0.54 at 3.9 eV and 2.1 at 5.4 eV.", "Light of 589 nm lies above the direct gap, so the index there is the real part of a complex one, which we haven't tested and which can change fast with the wavelength. The mean index doesn't rise from 656 nm to 486, where it is 3.46 and 1.13, so it has no Abbe number.", "Sunlight (AM1.5G) offers 21.0 mA/cm² above the band gap of 1.75 eV, of which a film 500 nm thick on a mirror, with no reflection at its front, absorbs 20.8. With only the radiative loss of a perfect absorber with that gap, a film's efficiency would be 27.8%. That is as uncertain as the absorption near the edge.", "The shift exceeds the gap that it corrects, so the strength of the absorption near the edge is uncertain. Where that absorption is strong, the index is uncertain too, even at long wavelengths. In a magnet one shift for all transitions is crude, and those within an ion's own shell, which colour many such crystals, are missing.", "The remaining notes are on the crystal's structure and ground state.", "The crystal's relaxation moved far from the starting structure.", "Without a U, the gap in r²SCAN of a compound with moments on an open d shell can be several times too narrow."]}, "run_times": {"this_property": ["HSE06 single point with band energies (24 atoms, 24 k-points, bands at 5 k-points, spin-polarised): 59 s on 16 vCPUs (AMD EPYC).", "r²SCAN single point with independent-particle optics (24 atoms, 140 k-points, 198 bands, k·p interpolation between the k-points, spin-polarised): 3.5 min on 16 vCPUs (Intel Xeon).", "r²SCAN single point with independent-particle optics (24 atoms, 140 k-points, 1 k-point for the optics, 31 empty bands, spin-polarised): 83 s on 16 vCPUs (AMD EPYC).", "Together these used 94 vCPU-minutes."]}}